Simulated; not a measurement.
{"formula": "Ni3Sn(PO4)4", "space_group": "Pm", "property": "plasma frequency and Fermi velocity", "method": {"name": "r²SCAN+U (U = 2.4 eV on Ni)", "program": "The DFT code and BoltzTraP2 26.3.1", "known_error": "In our tests on 28 metals, its plasma frequencies missed the measured ones by 13% in the median and were mostly too high, most of all in the magnets Fe and FeSn, at 1.7 and 2.6 times the measured."}, "notes": ["BoltzTraP2 interpolated the bands from 592 irreducible k-points. The sums over the Fermi surface are at 300 K, without spin–orbit coupling. The plasma frequency is Drude's, unscreened. All electrons are taken to have one mean free path λ, which isn't calculated. Correlations that make electrons heavier are left out.", "These figures depend on the U, and this method can leave a real Mott insulator metallic.", "These are the figures of the magnetic order that is given, and can change much with that order.", "The remaining notes are on the crystal's structure and ground state.", "r²SCAN+U can choose the wrong magnetic order, or give one to a crystal that really has none."], "caution": "The crystal's structure or ground state is in some doubt; see the notes after the results.", "values": {"plasma_frequency_eV": 0.56, "rms_fermi_velocity_1e5_m_per_s": 1.44, "resistivity_times_mean_free_path_1e-16_ohm_m2": 238, "lowest_plasma_frequency_eV": 0.38, "highest_plasma_frequency_eV": 0.8, "resistivity_times_mean_free_path_along_best_axis_1e-16_ohm_m2": 128, "resistivity_times_mean_free_path_along_worst_axis_1e-16_ohm_m2": 508, "spin_polarisation_of_current_percent": 100}, "structure": {"cell": {"a": 4.767, "b": 5.743, "c": 9.725, "beta": 90.31}, "sites": [["Ni", "1a", 0, 0, 0], ["Ni", "1a", 0.3618, 0, 0.5012], ["Ni", "1b", 0.5039, 0.5, 0.9535], ["Sn", "1b", 0.8695, 0.5, 0.4491], ["P", "1a", 0.5467, 0, 0.821], ["P", "1a", 0.8175, 0, 0.3088], ["P", "1b", 0.0533, 0.5, 0.128], ["P", "1b", 0.3084, 0.5, 0.6439], ["O", "1a", 0.1265, 0, 0.3377], ["O", "1a", 0.2291, 0, 0.8401], ["O", "1a", 0.5964, 0, 0.6673], ["O", "1a", 0.7536, 0, 0.1565], ["O", "1b", 0.1179, 0.5, 0.2836], ["O", "1b", 0.259, 0.5, 0.7964], ["O", "1b", 0.6211, 0.5, 0.6141], ["O", "1b", 0.7356, 0.5, 0.1135], ["O", "2c", 0.1549, 0.2939, 0.5673], ["O", "2c", 0.2024, 0.2906, 0.0587], ["O", "2c", 0.6629, 0.2084, 0.3838], ["O", "2c", 0.6989, 0.2084, 0.893]], "relaxed_in": "r²SCAN+U (U = 2.4 eV on Ni)", "starting_structure": "a calculated one from the Alexandria database"}, "ground_state": {"method": "r²SCAN+U", "program": "dft", "energy_above_hull_meV_per_atom": 98, "magnetic_order": "ferromagnetic", "kind_of_order_is_decided_in_this_method": false}, "notes_on_the_results": {"notes": ["The plasma frequency is 0.80 eV along b, 0.41 at 21° from [10−1] and 0.38 at 17° from [101], with a root mean square of 0.56.", "The resistivity times λ is 128 × 10⁻¹⁶ Ω m² along b, 358 at 6° from [10−1] and 508 at 21° from the normal to the bc plane, with a harmonic mean of 238.", "The mean plasma frequency is 0.56 eV for the majority spin and 0.00 eV for the minority spin, which add in squares. In these sums the two spins have 0.06 and 0.00 states per eV and atom. With one relaxation time, the current's spin polarisation is 100%, in favour of the majority spin.", "The remaining notes are on the crystal's structure and ground state.", "The magnetic order is undecided, since the lowest states are too close to rank with confidence.", "The ground state's Fermi level lies about 0.5 eV below a gap of about 2.4 eV, with 2 holes between them for every 24 atoms.", "The crystal comes out as a metal with its U, which suits insulators: a U favours moments, and an order of charges or orbitals that would open a gap can be missed."]}, "run_times": {"this_property": ["r²SCAN+U single point with band energies, 6 runs (24 atoms, 384 k-points, spin-polarised): from 87 s (bands at 84 k-points) to 4.9 min (bands at 320 k-points) on 16 vCPUs, summing to 16 min.", "BoltzTraP2, band interpolation and Boltzmann transport, 3 runs (24 atoms, 8 bands): from 3 s (84 irreducible k-points) to 4 s (592 irreducible k-points) on 4 vCPUs (AMD EPYC), summing to 10 s.", "Together these used 4.1 vCPU-hours."]}}